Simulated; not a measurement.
{"reaction": "[Ni(H₂O)₆]²⁺ + CHN₄⁻ ⇌ [Ni(CHN₄)(H₂O)₅]⁺ + H₂O", "what": "Binding of CHN₄⁻, to give Ni(II) with 1 × tetrazolate, at a net charge of +1", "ligand": {"name": "tetrazolate", "as_a_neutral_molecule": "CH₂N₄", "SMILES_without_its_movable_protons,_and_with_its_donors_numbered": "c1[n-:1][n:2][n:3][n:4]1"}, "about": "An equilibrium in water at 25 °C and infinite dilution, of the sort that decides what wet etches, cleans and polishes dissolve and keep in solution. A complex here has one central atom, and is given in its lowest form found, with whatever number of bound waters that has. Ions and ligands are crossed to fill series, so many of these species would really precipitate, polymerise or react further, or form too slowly to be seen, and none of that is considered.", "series": ["Binding of CHN₄⁻, to give M(II) with 1 × tetrazolate, at a net charge of +1", "Binding of L, with a charge of −1, to give Ni(II) with 1 × L, at a net charge of +1", "Binding of CHN₄⁻, to give Ni(II) with n × tetrazolate, at a net charge of +2 − n"], "method": {"solvent": "There are two models of the water, both inside a continuum. The fuller one gives each solute 12 explicit outer waters, beyond any that are bound to its centre. The other has no outer waters. The continuum has no hydrogen bonds, and hydrates small or highly charged ions too weakly, so without outer waters a reaction that neutralises charge is often too favourable by many powers of ten.", "structures": "The learned potential OrbMol-v2, with a cheap continuum and corrections from DFT, searched the number of bound waters, the donors, the protons' places, the shape and the conformation. The lowest forms were then relaxed in B3LYP-D4 by PySCF, in C-PCM water with SMD's radii, with def2-SVP on H to F, def2-TZVP on heavier atoms (less the main groups' f functions), and diffuse functions on N, chalcogens and halogens. They were ranked by their free energy in ωB97M-V, the main method, less 8 kJ/mol for each bound water, which is our estimate of its gain from outer waters. The lowest was given outer waters, as were any close second and any likely form with one or two more bound waters, which may last only among outer ones. The lowest of those was then taken, by that method and the potential's vibrations, or by DFT's own where those were in doubt. It's used in every method. The model with no outer waters uses the form from which that cluster was begun, which needn't be its own lowest. Except under its clusters, a species is described below as it is with no outer waters.", "outer_waters": "The learned potential searched about 250 arrangements of the outer waters on that form, and B3LYP-D4 relaxed the whole of the likeliest cluster in which the solute keeps its protons and ligands. Its vibrations are from one-sided differences of DFT's forces, less the potential's estimate of their anharmonic error. A solute X has the chemical potential of X(H₂O)₁₂, less that of (H₂O)₁₂ at a twelfth of the liquid's concentration. One minimum so stands for the liquid's many arrangements. Bound waters may come off as it relaxes, which leaves more than 12 outer ones, and those further ones are subtracted at water's own chemical potential. The solute's conformation isn't searched again among the waters, so it may keep an inner hydrogen bond that they would really open. A free ligand, or an ion with only water's ligands, usually has the mean of two or three independent searches. Any CCSD(T) value with outer waters is ωB97M-V's, plus what CCSD(T) changes in the reaction without them, in which each proton is for this counted as H₃O⁺ less H₂O. There is none if a species has another form among the waters.", "free_energies": "All methods share the terms for nuclear motion: a rigid rotor with B3LYP-D4's unscaled harmonic vibrations, from differences of its forces, with Grimme's free-rotor entropy for modes under about 100 cm⁻¹. Small imaginary wavenumbers, which waters' nearly free turns often give, count as real. The terms include the spin's multiplicity and the symmetry number, which for a complex and its clusters is that of its donors on the nearest ideal polyhedron, halved if it's chiral and its ligand isn't. A linear complex has the whole molecule's, if that is larger. Other forms, conformers and orbital degeneracy aren't counted. Solutes are at 1 mol/L, and water is the pure liquid.", "energies": "Final energies are single points by PySCF, in the def2-TZVPD basis with density fitting, in SMD's continuum of water at 25 °C, with SMD18's radii for Br and I and at least 2 Å for each metal. Elements past Kr have def2's scalar-relativistic core potentials, and there is no other relativity, no spin–orbit coupling and no counterpoise correction. The second continuum is C-PCM, with 1.2 times the van der Waals radii (1.32 Å for H, and at least 2.4 Å for metals) and no surface tensions. The values in a vacuum are on the same structures. There most ions with two or more negative charges don't bind their last electrons, which only the basis holds in. Open shells are unrestricted. Several fillings of the centre's open shell were tried where its levels lie close. ", "water": "With outer waters, a water molecule's chemical potential is the step from (H₂O)₁₂ to (H₂O)₁₃, by the means of about 16 searches of each. Without them, it's that of one molecule in the continuum, at 55.34 mol/L.", "properties": "Charges, spins and Wiberg's bond orders are of ωB97M-V's orbitals in SMD, in intrinsic atomic orbitals that are built on the free atoms' Hartree–Fock orbitals. The frontier levels are that calculation's too, where the lowest empty one is often a diffuse state, and the dipole is about the centre of mass.", "tests": "Of 464 species that were searched again with twice the starts, 13 came out over 14 kJ/mol lower with outer waters, which is 2.5 powers of ten in a constant, and 13 as much higher. The largest fall was 25 kJ/mol. Of 925 searches of outer waters on ions that had several, 1 ended over 25 kJ/mol above their middle one, or the lower of two. Such a stray is left out, but wouldn't be noticed in a complex with a ligand, which nearly always has only one. In 189 reactions with no outer waters, ωB97M-V/def2-QZVPPD was 2.9 kJ/mol from the main method on average (4.2% of their free energies' mean size). In 189 reactions with no outer waters, ωB97M-V by Psi4 was 0.9 kJ/mol from the main method on average (1.3% of their free energies' mean size).", "runs": "The runs below include those on rival forms, whose warnings needn't apply to the forms that are used."}, "results": [{"model": "with 12 outer waters", "equation": "[Ni(H₂O)₆]²⁺ + CHN₄⁻ ⇌ [Ni(CHN₄)(H₂O)₅]⁺ + H₂O", "known_error": "Against 553 binding constants that were measured, or follow from measured constants, ωB97M-V's values with 12 outer waters were 2.5 powers of ten off on average (50% of their mean size), with a mean error of +1.8. The other methods' average misses were: PBE0-D3(BJ) 3.3, r²SCAN-D4 2.9, CCSD(T) 2.5 (on 131). Between like-charged cases that differ only in the ion or the ligand, the 2741 changes were off by 67% of their measured mean size, and 92% of the 1754 of a power of ten or more had the right sign. Within one oxidation state, the 2708 changes were off by 67% of their measured mean size, and 92% of the 1736 of a power of ten or more had the right sign. The check of ωB97M-V, whose marks were 2 powers of ten, 50% and 85%, was missed. For the 270 with a ligand that we class, like this one, as binding by one donor, the mean error was +0.3, with a standard deviation of 1.9. For the 137 with this case's charges, the mean error was +1.3, with a standard deviation of 2.0. For the 43 with this ion, the mean error was +3.4, with a standard deviation of 2.5. Too few have this ligand to give an error for those.", "scatter": "Independent searches of one solute's outer waters scatter by about 6 kJ/mol, which here is a standard deviation of about 1.3 in the value.", "log₁₀ K of binding": {"ωB97M-V": 3.5, "PBE0-D3(BJ)": 3.5, "r²SCAN-D4": 3.9}, "agreement": "The 3 methods agree in sign, and span 0.4, or 11% of ωB97M-V's value. They share the structures and the model of the water, whose errors aren't in that spread."}, {"model": "with no outer waters", "equation": "[Ni(H₂O)₆]²⁺ + CHN₄⁻ ⇌ [Ni(CHN₄)(H₂O)₅]⁺ + H₂O", "known_error": "Against 553 binding constants that were measured, or follow from measured constants, ωB97M-V's values with no outer waters were 9.3 powers of ten off on average (185% of their mean size), with a mean error of +9.3. The other methods' average misses were: PBE0-D3(BJ) 10.0, r²SCAN-D4 10.1, LC-ωPBE-D3(BJ) 10.4, CCSD(T) 9.1 (on 188). Between like-charged cases that differ only in the ion or the ligand, the 2741 changes were off by 121% of their measured mean size, and 93% of the 1754 of a power of ten or more had the right sign. Within one oxidation state, the 2708 changes were off by 120% of their measured mean size, and 93% of the 1736 of a power of ten or more had the right sign. The check of ωB97M-V, whose marks were 2 powers of ten, 50% and 85%, was missed. For the 270 with a ligand that we class, like this one, as binding by one donor, the mean error was +6.9, with a standard deviation of 5.1. For the 137 with this case's charges, the mean error was +7.7, with a standard deviation of 4.2. For the 43 with this ion, the mean error was +9.3, with a standard deviation of 5.4. Too few have this ligand to give an error for those.", "log₁₀ K of binding": {"ωB97M-V": 7.1, "PBE0-D3(BJ)": 8.1, "r²SCAN-D4": 8.2, "LC-ωPBE-D3(BJ)": 8.5}, "agreement": "The 4 methods agree in sign, and span 1.4, or 20% of ωB97M-V's value. They share the structures and the model of the water, whose errors aren't in that spread.", "in_another_continuum": {"ωB97M-V in C-PCM": 9.3}}], "free_energy's_parts_kJ_per_mol": {"ωB97M-V energy in a vacuum": -856.4, "ωB97M-V SMD solvation": 796.7, "B3LYP-D4 nuclear motion, with spin and symmetry": 19.2, "total with no outer waters": -40.4, "ωB97M-V change to the model with outer waters": 20.7, "total with 12 outer waters": -19.7}, "species": [{"species": "[Ni(H₂O)₆]²⁺", "spin": "triplet", "spins_tried": ["triplet"], "ωB97M-V_⟨S²⟩": 2.003, "coordination_number": 6, "shape": "octahedral", "bonds_to_the_centre": [{"donor": "H₂O", "B3LYP-D4_lengths_Å": [2.083, 2.084, 2.085, 2.086, 2.086, 2.088], "ωB97M-V_bond_orders": [0.17, 0.17, 0.17, 0.17, 0.17, 0.16]}], "ωB97M-V_charges_e": {"Ni": 1.42, "H₂O, on average": 0.1}, "ωB97M-V_spin_on_the_centre": 1.78, "most_positive_proton": {"on": "O", "ωB97M-V_charge_e": 0.436, "B3LYP-D4_bond_length_Å": 0.972}, "ωB97M-V_levels_eV": {"highest filled": -11.33, "lowest empty": 0.349}, "ωB97M-V_dipole_D": 3.65, "ωB97M-V_SMD_solvation_energy_kJ_per_mol": -916.6, "B3LYP-D4_zero_point_energy_kJ_per_mol": 390.5, "B3LYP-D4_symmetric_stretch_of_the_bonds_to_the_centre_cm⁻¹": 361, "symmetry_number": 24, "searched": {"relaxations by the learned potential": 264, "constitutions ranked by DFT": 7, "forms that DFT began to relax": 5}, "its_clusters_with_outer_waters": [{"hydrogen_bonds_given_to_the_outer_waters": 12, "hydrogen_bonds_taken_from_them": 6, "ωB97M-V_charge_on_them_e": 0.51, "B3LYP-D4_bonds_to_the_centre_Å": {"H₂O": [2.1, 2.103, 2.104, 2.112, 2.113, 2.114]}, "ωB97M-V_chemical_potential_less_that_with_no_outer_waters_kJ_per_mol": -19.2}, {"hydrogen_bonds_given_to_the_outer_waters": 12, "hydrogen_bonds_taken_from_them": 5, "ωB97M-V_charge_on_them_e": 0.55, "B3LYP-D4_bonds_to_the_centre_Å": {"H₂O": [2.098, 2.099, 2.101, 2.102, 2.119, 2.124]}, "ωB97M-V_chemical_potential_less_that_with_no_outer_waters_kJ_per_mol": -19.9}, {"hydrogen_bonds_given_to_the_outer_waters": 12, "hydrogen_bonds_taken_from_them": 5, "ωB97M-V_charge_on_them_e": 0.56, "B3LYP-D4_bonds_to_the_centre_Å": {"H₂O": [2.079, 2.094, 2.108, 2.108, 2.121, 2.14]}, "ωB97M-V_chemical_potential_less_that_with_no_outer_waters_kJ_per_mol": -19.3}]}, {"species": "CHN₄⁻", "spin": "singlet", "ωB97M-V_most_negative_donor's_charge_e": -0.4, "ωB97M-V_levels_eV": {"highest filled": -9.619, "lowest empty": 1.725}, "ωB97M-V_dipole_D": 3.41, "ωB97M-V_SMD_solvation_energy_kJ_per_mol": -262.4, "B3LYP-D4_zero_point_energy_kJ_per_mol": 88.4, "symmetry_number": 2, "searched": {"relaxations by the learned potential": 176, "constitutions ranked by DFT": 1, "forms that DFT began to relax": 1}, "its_clusters_with_outer_waters": [{"hydrogen_bonds_given_to_the_outer_waters": 0, "hydrogen_bonds_taken_from_them": 5, "ωB97M-V_charge_on_them_e": -0.38, "ωB97M-V_chemical_potential_less_that_with_no_outer_waters_kJ_per_mol": 1.8}, {"hydrogen_bonds_given_to_the_outer_waters": 0, "hydrogen_bonds_taken_from_them": 4, "ωB97M-V_charge_on_them_e": -0.37, "ωB97M-V_chemical_potential_less_that_with_no_outer_waters_kJ_per_mol": 0.1}, {"hydrogen_bonds_given_to_the_outer_waters": 0, "hydrogen_bonds_taken_from_them": 5, "ωB97M-V_charge_on_them_e": -0.38, "ωB97M-V_chemical_potential_less_that_with_no_outer_waters_kJ_per_mol": 2.8}]}, {"species": "[Ni(CHN₄)(H₂O)₅]⁺", "spin": "triplet", "spins_tried": ["triplet"], "ωB97M-V_⟨S²⟩": 2.003, "coordination_number": 6, "shape": "octahedral", "opposite_each_other": ["H₂O and H₂O", "H₂O and H₂O", "H₂O and ring N (like atom 2) of CHN₄"], "bonds_to_the_centre": [{"donor": "ring N (like atom 2) of CHN₄", "B3LYP-D4_lengths_Å": [2.026], "ωB97M-V_bond_orders": [0.25]}, {"donor": "H₂O", "B3LYP-D4_lengths_Å": [2.09, 2.106, 2.108, 2.108, 2.109], "ωB97M-V_bond_orders": [0.16, 0.16, 0.16, 0.16, 0.16]}], "ωB97M-V_charges_e": {"Ni": 1.39, "CHN₄": -0.78, "H₂O, on average": 0.08}, "ωB97M-V_spin_on_the_centre": 1.76, "most_positive_proton": {"on": "O", "ωB97M-V_charge_e": 0.435, "B3LYP-D4_bond_length_Å": 0.971}, "ωB97M-V_levels_eV": {"highest filled": -10.288, "lowest empty": 0.518}, "ωB97M-V_dipole_D": 11.73, "ωB97M-V_SMD_solvation_energy_kJ_per_mol": -351.5, "B3LYP-D4_zero_point_energy_kJ_per_mol": 423.0, "symmetry_number": 4, "searched": {"relaxations by the learned potential": 220, "constitutions ranked by DFT": 31, "forms that DFT began to relax": 9}, "B3LYP-D4_harmonic_wavenumbers_cm⁻¹": "59i 51 56 78 97 110 120 127 132 144 150 151 159 198 226 241 264 271 294 316 332 337 352 450 451 474 534 556 580 598 601 680 706 742 753 895 1038 1058 1164 1197 1231 1272 1345 1469 1580 1582 1584 1585 1588 3273 3553 3616 3748 3749 3750 3792 3794 3822 3822 3822", "B3LYP-D4_atoms_Å": "Ni 0.000 0.000 0.000; C 1.232 3.873 -0.275; N 2.340 3.292 -0.761; N 2.096 1.986 -0.720; N 0.894 1.804 -0.229; N 0.313 2.964 0.064; H 1.097 4.949 -0.169; O -0.878 -1.879 0.260; O 1.718 -0.866 -0.864; O -1.683 1.059 0.700; O -0.852 0.034 -1.928; O 0.716 -0.245 1.966; H -1.335 -1.999 1.109; H -1.542 -2.081 -0.419; H 2.339 -0.119 -0.981; H 2.177 -1.499 -0.288; H -1.376 1.992 0.697; H -1.916 0.863 1.622; H -1.440 0.793 -2.071; H -0.183 0.096 -2.630; H 1.336 0.448 2.248; H 1.187 -1.081 2.114", "its_clusters_with_outer_waters": [{"hydrogen_bonds_given_to_the_outer_waters": 9, "hydrogen_bonds_taken_from_them": 6, "ωB97M-V_charge_on_them_e": 0.26, "B3LYP-D4_bonds_to_the_centre_Å": {"ring N (like atom 2) of CHN₄": [2.08], "H₂O": [2.089, 2.095, 2.115, 2.121, 2.15]}, "ωB97M-V_chemical_potential_less_that_with_no_outer_waters_kJ_per_mol": -6.2}], "the_first_cluster's_B3LYP-D4_atoms_Å": "Ni 0.000 0.000 0.000; C 1.746 3.779 -0.061; N 2.723 3.022 -0.581; N 2.210 1.800 -0.669; N 0.980 1.821 -0.221; N 0.653 3.052 0.168; H 1.832 4.844 0.149; O -0.670 -1.995 0.264; O 1.463 -0.731 -1.395; O -1.476 0.660 1.323; O -1.366 0.285 -1.563; O 1.323 -0.530 1.562; H -0.928 -2.123 1.217; H -1.501 -2.144 -0.249; H 2.170 -0.056 -1.314; H 1.822 -1.580 -1.042; H -1.727 1.612 1.226; H -1.196 0.552 2.276; H -1.863 1.148 -1.587; H -0.931 0.178 -2.445; H 2.065 0.081 1.797; H 1.748 -1.377 1.342; O 1.212 2.231 3.768; H 2.020 1.882 3.322; H 1.523 2.580 4.617; O -3.063 -1.887 -1.095; H -3.489 -1.609 -0.254; H -2.620 -1.068 -1.409; O -0.739 0.307 3.860; H -0.003 0.965 3.920; H -1.449 0.626 4.463; O 5.049 2.581 0.924; H 5.710 2.050 0.453; H 4.391 2.841 0.237; O -3.692 -0.978 1.478; H -4.488 -0.512 1.775; H -2.991 -0.287 1.395; O -2.769 2.582 -1.612; H -2.623 2.943 -0.706; H -3.718 2.392 -1.664; O 1.868 -3.006 0.023; H 0.887 -2.991 0.073; H 2.120 -3.906 -0.233; O -1.510 -2.230 2.847; H -2.412 -1.945 2.598; H -1.128 -1.436 3.277; O 0.158 -0.212 -3.767; H 0.770 -0.561 -3.081; H -0.120 -0.985 -4.282; O 3.343 1.071 2.455; H 3.982 1.594 1.905; H 3.887 0.579 3.088; O -2.785 1.143 5.523; H -3.474 1.619 5.032; H -3.247 0.383 5.910; O -1.942 3.290 0.884; H -0.964 3.379 0.685; H -2.162 3.948 1.559"}], "run_times": ["a search by a learned potential (OrbMol-v2, with a cheap continuum), with single points by B3LYP-D4 in C-PCM water in PySCF, 3 runs (3 to 19 atoms): 18 to 114 s each on 8 vCPUs (AMD EPYC, Intel Xeon).", "relaxation of the likeliest forms by B3LYP-D4 in C-PCM water, in PySCF, 2 runs (19 to 22 atoms): 481 to 1,379 s each on 8 vCPUs (AMD EPYC).", "a search by a learned potential (OrbMol-v2, with a cheap continuum), with single points and forces by B3LYP-D4 in C-PCM water in PySCF (19 atoms): 189 s on 8 vCPUs (AMD EPYC).", "relaxation of the likeliest forms by B3LYP-D4 in C-PCM water, in PySCF, 2 runs (3 to 6 atoms): 17 to 32 s each on 4 vCPUs (AMD EPYC, Intel Xeon).", "vibrations by B3LYP-D4 in C-PCM water, in PySCF, 2 runs (3 to 6 atoms): 5 to 28 s each on 4 vCPUs (AMD EPYC).", "def2-TZVPD single points in PySCF, in four functionals in SMD water, and in ωB97M-V also in C-PCM and a vacuum, 10 runs (3 to 22 atoms): 11 to 1,250 s each on 4 vCPUs (AMD EPYC, Intel Xeon).", "vibrations by B3LYP-D4 in C-PCM water, in PySCF, 2 runs (19 to 22 atoms): 258 to 831 s each on 16 vCPUs (AMD EPYC, Intel Xeon).", "a search of outer waters by a learned potential (OrbMol-v2, with a cheap continuum), 7 runs (42 to 58 atoms): 485 to 1,250 s each on 32 vCPUs (AMD EPYC, Intel Xeon).", "relaxation with outer waters by B3LYP-D4 in C-PCM water, in PySCF, 6 runs (42 to 55 atoms): 476 to 1,260 s each on 16 vCPUs (AMD EPYC, Intel Xeon).", "vibrations with outer waters by B3LYP-D4 in C-PCM water, in PySCF, 16 runs (42 to 58 atoms): 1,295 to 4,177 s each on 32 vCPUs (AMD EPYC, Intel Xeon).", "def2-TZVPD single points in PySCF, in three functionals in SMD water, 6 runs (42 to 55 atoms): 478 to 1,486 s each on 16 vCPUs (AMD EPYC, Intel Xeon).", "a search by a learned potential (OrbMol-v2, with a cheap continuum), with single points and forces by B3LYP-D4 in C-PCM water in PySCF (22 atoms): 747 s on 16 vCPUs (AMD EPYC).", "relaxation with outer waters by B3LYP-D4 in C-PCM water, in PySCF (58 atoms): 2,568 s on 32 vCPUs (Intel Xeon).", "def2-TZVPD single points in PySCF, in three functionals in SMD water (58 atoms): 1,089 s on 32 vCPUs (AMD EPYC)."]}